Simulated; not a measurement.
{"material": "P6₃/mmc Re(10-10) on I-4 Ni₃P(100)", "family": "joints between two conductors", "design": {"substrate": "Ni3P", "film": "Re", "fit": 1}, "method": "One abrupt interface between two stoichiometric slabs in vacuum, at 0 K, with the film strained to the substrate. Indices are on the axes of each space group's standard setting. Each crystal was relaxed beforehand in r²SCAN+rVV10 in VASP. The learned potential PET-MAD ranked its faces and endings, and with D3 chose the arrangement, and but for magnetic metals and some other magnets set the film's thinning and inner displacements and each slab's far face, which DFT holds as they are. r²SCAN+rVV10 in our DFT code (PAW, 480 eV, dipole correction) relaxed up to 6 Å on each side of the interface, and the same atoms of each slab alone, for up to three pairs of endings. The values are those of the pair with the highest work of separation less the cost of its two cuts, which is the potential's less what the bare slabs gain in DFT.", "check_against_measurements": {"summary": "The works were compared with published values for 30 pairs. The 6 pairs of solid elements, whose values rest on estimated surface energies, were 0.27 J/m² off (root mean square), but the 24 of a metal on a carbide, nitride or boride, mostly measured as liquid drops and then raised by 28% (the median by which the solid metals' calculated surface energies exceed their liquids' measured surface tensions), were 1.3 J/m² too high on average, and their differences hardly beat predicting none (1.15 against 1.26 J/m²). The work functions of 41 faces, nearly all of elements, were 0.31 eV off, and 0.11 eV too low on average. Works between other compounds, and the distance, are unchecked. About a fifth of the library was added after this comparison: most of its magnets, ordered alloys and semimetals, every crystal of over 24 atoms, and those with Pr, Nd or a noble gas.", "properties": {"work of separation": {"bar": "missed, with an error in a change of 1.18 J/m², against a bar of 0.45 and 1.44 for predicting no change", "least_change_taken_as_resolved": "1.45 J/m²"}, "contact potential": {"bar": "missed, with an error in a change of 0.41 eV, against a bar of 0.30 and 0.82 for predicting no change", "least_change_taken_as_resolved": "0.45 eV"}}}, "warnings": ["Nothing tests how far the two crystals would react in time, or whether this interface could be grown. Other faces, endings or oxygen contents can give very different values."], "substrate": {"formula": "Ni3P", "space_group": "I-4", "lattice_lengths_A": [8.844, 8.844, 4.317], "face": "(100)", "cells_in_the_ending": 1, "outer_planes_before_relaxing": "NiP, Ni at 0.4 Å, Ni₂ at 0.8 Å, Ni at 1.2 Å", "on_the_relaxed_bare_face": "each element's outermost atom lies at a depth of 0.0 Å for P and 0.0 Å for Ni", "bare_work_function_eV": 4.84}, "film": {"formula": "Re", "space_group": "P6_3/mmc", "lattice_lengths_A": [2.751, 2.751, 4.448], "face": "(10-10)", "cells_in_the_ending": 1, "outer_planes_before_relaxing": "Re, Re at 0.8 Å, Re at 2.4 Å", "note": "The lattice lengths are the unstrained crystal's, and the bare levels the strained film's.", "bare_work_function_eV": 4.86}, "fit": "6 cells of Re(10-10) on 2 of Ni₃P(100), with [1-210] along [001], in 76.4 Å² and 156 atoms; the film is strained by +4.6% and −0.6% in the plane and −1.2% along its normal", "values": {"work_of_separation_J_per_m2": 4.58, "shortest_distance_across_A": 2.27, "contact_potential_eV": 0.02}, "standard_errors": {"work_of_separation_J_per_m2": 0.01, "contact_potential_eV": 0.03, "shortest_distance_across_A": 0.05}, "definitions": {"work_of_separation_J_per_m2": "The energy to part the interface into two relaxed slabs, with the film still strained.", "shortest_distance_across_A": "The shortest distance between an atom of the substrate and one of the film.", "contact_potential_eV": "The film's work function less the substrate's, on the bare faces that join.", "standard_errors": "Rough allowances for tied endings, a field in a slab, charge in r²SCAN's bands or a semimetal's gap on the k-mesh. They aren't statistical, and leave out the method's own error."}, "search": ["the learned potential PET-MAD, with D3's dispersion, relaxed 30 placings of 3 pairs of endings, and has a work of separation of 4.95 J/m² for this one", "Ni₃P ends, before relaxing and in one cell of its face, in NiP, Ni at 0.4 Å, Ni₂ at 0.8 Å, Ni at 1.2 Å", "Re ends, before relaxing and in one cell of its face, in Re, Re at 0.8 Å, Re at 2.4 Å"], "other_endings": ["in the same DFT with Ni₃P ending in Ni, NiP at 0.4 Å, Ni at 0.7 Å, NiP at 1.3 Å (the cut goes through a plane of Ni₂, and leaves it partly filled, with Ni), which ranks 0.10 J/m² behind: contact potential +0.07 eV and work of separation 4.55 J/m², with a bare work function of 4.79 eV for Ni₃P and Re–Ni nearest across (its joined cell's furthest atom, of Ni, moved 1.80 Å; less sure, for a rearranged joined cell)", "in the same DFT with Ni₃P ending in Ni₂, NiP at 0.7 Å, NiP at 1.3 Å, Ni₂ at 1.9 Å (the cut goes through a plane of Ni₃, and leaves it partly filled, with Ni₂), which ranks 0.19 J/m² behind: contact potential +0.11 eV and work of separation 4.47 J/m², with a bare work function of 4.75 eV for Ni₃P and Re–Ni nearest across (its joined cell's furthest atom, of Ni, moved 1.69 Å; less sure, for a rearranged joined cell)", "another pair of endings ties with the first, in this ranking or in the potential's alone, so its values could have come first"], "bonding": "shortest distance across 2.27 Å (Re–P, the film's atom first); contacts within 1.17 times their covalent radii and 0.7 Å of both atoms' shortest: Re–P 9.2 per nm² at 2.27–2.90 Å, Re–Ni 38.0 per nm² at 2.45–3.12 Å", "structure": {"cell_A": [[8.634, 0.0, 0.0], [0.0, 8.844, 0.0], [0.0, 0.0, 38.4]], "symbols": "Ni P Ni Ni Ni Ni P Ni Ni P Ni Ni Ni Ni P Ni Ni P Ni Ni Ni Ni P Ni Ni P Ni Ni Ni Ni P Ni Ni P Ni Ni Ni Ni P Ni Ni P Ni Ni Ni Ni P Ni Ni P Ni Ni Ni Ni P Ni Ni P Ni Ni Ni Ni P Ni Ni P Ni Ni Ni Ni P Ni Ni P Ni Ni Ni Ni P Ni Ni P Ni Ni Ni Ni P Ni Ni P Ni Ni Ni Ni P Ni Re Re Re Re Re Re Re Re Re Re Re Re Re Re Re Re Re Re Re Re Re Re Re Re Re Re Re Re Re Re Re Re Re Re Re Re Re Re Re Re Re Re Re Re Re Re Re Re Re Re Re Re Re Re Re Re Re Re Re Re", "substrate_atoms": 96, "positions_from_the_learned_potential_A": [[1.03, 5.65, 7.41], [3.2, 6.29, 7.37], [0.15, 0.74, 7.83], [2.17, 8.13, 8.01], [3.32, 4.2, 8.09], [2.15, 1.91, 8.44], [1.17, 3.88, 8.64], [0.03, 7.31, 8.95], [2.23, 5.89, 9.51], [3.28, 0.42, 9.5], [4.29, 2.47, 9.79], [1.15, 0.27, 10.2], [4.35, 5.04, 10.33], [2.17, 3.46, 10.61], [1.0, 6.92, 10.95], [3.13, 7.67, 11.1], [3.14, 1.22, 11.62], [0.99, 1.93, 11.75], [2.21, 5.38, 12.04], [4.28, 3.75, 12.33], [1.18, 8.56, 12.54], [4.3, 6.37, 12.83], [3.32, 8.42, 13.25], [2.18, 2.94, 13.3], [0.02, 1.49, 13.82], [1.16, 4.85, 13.87], [2.14, 6.9, 14.28], [3.33, 4.7, 14.58], [2.12, 0.67, 14.8], [0.06, 7.88, 15.08], [3.14, 2.52, 15.33], [0.97, 3.22, 15.45], [0.99, 5.6, 16.04], [3.14, 6.34, 16.16], [8.63, 0.98, 16.49], [2.21, 8.27, 16.85], [3.38, 4.1, 16.96], [2.06, 1.99, 17.24], [1.2, 3.96, 17.64], [0.11, 7.41, 17.6], [2.29, 5.89, 18.21], [3.31, 0.78, 18.42], [4.5, 2.49, 19.0], [1.15, 0.34, 19.08], [4.43, 4.98, 19.19], [2.36, 3.64, 19.47], [1.08, 7.01, 19.57], [3.12, 7.87, 19.61], [5.35, 5.65, 7.41], [7.51, 6.29, 7.37], [4.46, 0.74, 7.83], [6.49, 8.13, 8.01], [7.64, 4.2, 8.09], [6.47, 1.91, 8.44], [5.48, 3.88, 8.64], [4.34, 7.31, 8.95], [6.55, 5.89, 9.51], [7.6, 0.42, 9.5], [8.6, 2.47, 9.79], [5.47, 0.27, 10.2], [0.03, 5.04, 10.33], [6.49, 3.46, 10.61], [5.31, 6.92, 10.95], [7.45, 7.67, 11.1], [7.46, 1.22, 11.62], [5.31, 1.93, 11.75], [6.53, 5.38, 12.04], [8.59, 3.75, 12.33], [5.5, 8.56, 12.54], [8.61, 6.37, 12.83], [7.64, 8.42, 13.25], [6.5, 2.94, 13.3], [4.34, 1.49, 13.82], [5.48, 4.85, 13.87], [6.45, 6.9, 14.28], [7.65, 4.72, 14.57], [6.43, 0.67, 14.79], [4.37, 7.9, 15.08], [7.46, 2.51, 15.34], [5.3, 3.2, 15.46], [5.28, 5.59, 15.99], [7.48, 6.34, 16.18], [4.33, 1.01, 16.5], [6.52, 8.23, 16.8], [7.7, 4.11, 16.92], [6.44, 1.97, 17.31], [5.52, 3.95, 17.59], [4.41, 7.36, 17.55], [6.5, 5.92, 18.13], [7.65, 0.62, 18.44], [8.59, 2.55, 18.91], [5.45, 0.25, 18.98], [8.6, 5.05, 19.04], [6.54, 3.69, 19.56], [5.16, 7.04, 19.54], [7.46, 7.66, 19.64], [7.4, 3.61, 31.03], [5.96, 5.83, 30.45], [5.97, 3.62, 28.87], [4.53, 5.83, 28.09], [7.4, 3.62, 26.49], [5.93, 5.81, 25.76], [5.92, 3.61, 24.08], [4.52, 5.83, 23.29], [7.49, 3.54, 21.86], [6.11, 5.72, 21.14], [7.4, 8.04, 31.03], [5.96, 1.41, 30.45], [5.97, 8.04, 28.87], [4.53, 1.41, 28.09], [7.4, 8.04, 26.49], [5.94, 1.43, 25.74], [5.9, 8.04, 24.17], [4.53, 1.41, 23.25], [7.36, 8.07, 22.03], [6.05, 1.47, 21.03], [1.65, 3.61, 31.03], [0.21, 5.83, 30.45], [0.21, 3.62, 28.87], [7.41, 5.83, 28.09], [1.65, 3.62, 26.49], [0.22, 5.84, 25.77], [0.23, 3.62, 24.18], [7.37, 5.81, 23.53], [1.6, 3.56, 21.83], [0.13, 5.87, 21.33], [1.65, 8.04, 31.03], [0.21, 1.41, 30.45], [0.21, 8.04, 28.87], [7.41, 1.41, 28.09], [1.65, 8.04, 26.49], [0.22, 1.4, 25.75], [0.25, 8.03, 24.16], [7.4, 1.42, 23.46], [1.69, 8.1, 21.79], [0.14, 1.35, 21.14], [4.53, 3.61, 31.03], [3.08, 5.83, 30.45], [3.09, 3.62, 28.87], [1.65, 5.83, 28.09], [4.53, 3.62, 26.49], [3.1, 5.82, 25.74], [3.11, 3.6, 24.07], [1.7, 5.83, 23.41], [4.52, 3.56, 21.6], [2.99, 5.75, 21.08], [4.53, 8.04, 31.03], [3.08, 1.41, 30.45], [3.09, 8.04, 28.87], [1.65, 1.41, 28.09], [4.53, 8.04, 26.49], [3.09, 1.42, 25.72], [3.11, 8.04, 24.1], [1.66, 1.4, 23.36], [4.55, 8.05, 21.76], [3.05, 1.4, 20.9]], "relaxed_positions_A": [[1.03, 5.65, 7.41], [3.2, 6.29, 7.37], [0.15, 0.74, 7.83], [2.17, 8.13, 8.01], [3.32, 4.2, 8.09], [2.15, 1.91, 8.44], [1.17, 3.88, 8.64], [0.03, 7.31, 8.95], [2.23, 5.89, 9.51], [3.28, 0.42, 9.5], [4.29, 2.47, 9.79], [1.15, 0.27, 10.2], [4.35, 5.04, 10.33], [2.17, 3.46, 10.61], [1.0, 6.92, 10.95], [3.13, 7.67, 11.1], [3.14, 1.22, 11.62], [0.99, 1.93, 11.75], [2.21, 5.38, 12.04], [4.28, 3.75, 12.33], [1.18, 8.56, 12.54], [4.3, 6.37, 12.83], [3.32, 8.42, 13.25], [2.18, 2.94, 13.3], [0.02, 1.49, 13.82], [1.16, 4.85, 13.87], [2.14, 6.9, 14.28], [3.33, 4.7, 14.59], [2.11, 0.67, 14.8], [0.05, 7.86, 15.08], [3.15, 2.52, 15.33], [0.96, 3.22, 15.45], [1.0, 5.59, 16.07], [3.15, 6.34, 16.18], [8.63, 0.97, 16.47], [2.21, 8.26, 16.82], [3.38, 4.09, 16.98], [2.06, 1.96, 17.25], [1.19, 3.95, 17.65], [0.13, 7.44, 17.62], [2.3, 5.89, 18.24], [3.38, 0.78, 18.41], [4.52, 2.47, 19.14], [1.17, 0.38, 19.12], [4.42, 4.9, 19.28], [2.32, 3.58, 19.5], [1.09, 7.02, 19.59], [3.11, 7.92, 19.64], [5.35, 5.65, 7.41], [7.51, 6.29, 7.37], [4.46, 0.74, 7.83], [6.49, 8.13, 8.01], [7.64, 4.2, 8.09], [6.47, 1.91, 8.44], [5.48, 3.88, 8.64], [4.34, 7.31, 8.95], [6.55, 5.89, 9.51], [7.6, 0.42, 9.5], [8.6, 2.47, 9.79], [5.47, 0.27, 10.2], [0.03, 5.04, 10.33], [6.49, 3.46, 10.61], [5.31, 6.92, 10.95], [7.45, 7.67, 11.1], [7.46, 1.22, 11.62], [5.31, 1.93, 11.75], [6.53, 5.38, 12.04], [8.59, 3.75, 12.33], [5.5, 8.56, 12.54], [8.61, 6.37, 12.83], [7.64, 8.42, 13.25], [6.5, 2.94, 13.3], [4.34, 1.49, 13.82], [5.48, 4.85, 13.87], [6.45, 6.9, 14.28], [7.66, 4.71, 14.58], [6.43, 0.66, 14.8], [4.37, 7.87, 15.07], [7.46, 2.49, 15.35], [5.31, 3.2, 15.48], [5.27, 5.59, 16.01], [7.48, 6.33, 16.2], [4.33, 0.99, 16.45], [6.52, 8.2, 16.8], [7.67, 4.09, 16.94], [6.43, 1.92, 17.33], [5.5, 3.91, 17.64], [4.4, 7.44, 17.56], [6.46, 5.88, 18.15], [7.67, 0.53, 18.44], [8.58, 2.51, 18.88], [5.51, 0.23, 19.1], [8.6, 5.03, 19.06], [6.58, 3.67, 19.57], [5.08, 6.99, 19.55], [7.44, 7.54, 19.64], [7.4, 3.65, 31.08], [5.95, 5.86, 30.5], [5.96, 3.65, 28.91], [4.52, 5.86, 28.14], [7.4, 3.65, 26.53], [5.93, 5.85, 25.8], [5.92, 3.65, 24.15], [4.51, 5.87, 23.36], [7.46, 3.57, 21.93], [6.1, 5.75, 21.16], [7.4, 8.07, 31.08], [5.95, 1.44, 30.5], [5.96, 8.07, 28.91], [4.52, 1.44, 28.14], [7.4, 8.08, 26.53], [5.94, 1.46, 25.8], [5.92, 8.07, 24.22], [4.5, 1.42, 23.34], [7.38, 8.17, 22.02], [6.0, 1.55, 21.14], [1.64, 3.65, 31.08], [0.2, 5.86, 30.5], [0.2, 3.65, 28.91], [7.4, 5.86, 28.14], [1.64, 3.65, 26.53], [0.21, 5.89, 25.83], [0.22, 3.66, 24.24], [7.38, 5.84, 23.56], [1.61, 3.64, 21.9], [0.1, 5.9, 21.35], [1.64, 8.07, 31.08], [0.2, 1.44, 30.5], [0.2, 8.07, 28.91], [7.4, 1.44, 28.14], [1.64, 8.08, 26.53], [0.22, 1.43, 25.8], [0.22, 8.06, 24.2], [7.39, 1.45, 23.54], [1.68, 8.13, 21.84], [0.17, 1.44, 21.17], [4.52, 3.65, 31.08], [3.08, 5.86, 30.5], [3.08, 3.65, 28.91], [1.64, 5.86, 28.14], [4.52, 3.65, 26.53], [3.1, 5.86, 25.79], [3.1, 3.65, 24.15], [1.69, 5.88, 23.48], [4.49, 3.64, 21.74], [2.94, 5.76, 21.08], [4.52, 8.07, 31.08], [3.08, 1.44, 30.5], [3.08, 8.07, 28.91], [1.64, 1.44, 28.14], [4.52, 8.08, 26.53], [3.09, 1.46, 25.79], [3.09, 8.08, 24.15], [1.67, 1.44, 23.42], [4.52, 8.07, 21.81], [3.03, 1.42, 20.99]], "largest_force_eV_per_A": 0.059}, "run_times": ["structure search with the learned potential PET-MAD and D3 (156 atoms): 302 s on 16 vCPUs (AMD EPYC).", "r²SCAN+rVV10 relaxation of a slab in our DFT code, 7 runs (60 to 156 atoms): 50 to 725 s each on 16 vCPUs (Intel Xeon).", "r²SCAN+rVV10 single point of a slab in our DFT code, 7 runs (60 to 156 atoms): 36 to 792 s each on 16 vCPUs (AMD EPYC, Intel Xeon)."]}